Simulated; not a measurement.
{"formula": "PdZr2Te4", "space_group": "C2/m", "property": "orbital make-up of the electronic states", "method": {"name": "r²SCAN+rVV10, with Löwdin's projections of the states", "program": "our DFT code", "known_error": "In our tests on 61 crystals, our DFT code and VASP agreed within 0.05 eV on a centre and 1 point on a share nine times in ten, but another choice of orbitals often changes a share by 10 to 60% of itself, and typically moves a centre by 0.1 eV, or by 0.3 for an early metal's d and 0.7 for a metal's p."}, "notes": ["Our DFT code projects the states on free atoms' orbitals, made orthogonal by Löwdin's method, and our own script averages over energy, so counts and shares are approximate.", "A shell's centre is the mean energy of the middle 80% of its filled states, over all its element's atoms, and its marks are the means around their 10% and 90% points. Its count includes its share of the bonds, so a formally empty shell has one too.", "Energies are from the Fermi level, and states are counted down to −12 eV, or −17 for Zr 4d, Te 5s and Te 5p. A shell may have gaps between its marks, so its centre is a mean and needn't be a level. Weight in a distant band can pull a mark far out, and the centre too.", "Densities of states are of both spins, and are converged to about 5%, except beside narrow peaks and in dips. Those at the Fermi level are averaged over about 0.1 eV, so beside a steep edge they take in its tail.", "The rest of the states lies in shells that aren't named, such as most elements' outer s, or in no orbital, as between the atoms. Most metals' empty p shells aren't projected on, so their neighbours' counts and shares take in part of that weight.", "These states are calculated without spin–orbit coupling, which would split Te 5p."], "values": {"filled_shells": {"Pd 4d": {"electrons_per_atom": 9.4, "centre_eV": -2.92, "lower_mark_eV": -4.6, "upper_mark_eV": -1.0}, "Zr 4d": {"electrons_per_atom": 3.0, "centre_eV": -2.85, "lower_mark_eV": null, "upper_mark_eV": -0.6}, "Te 5s": {"electrons_per_atom": 1.8, "centre_eV": -11.73, "lower_mark_eV": -12.4, "upper_mark_eV": -8.8}, "Te 5p": {"electrons_per_atom": 4.3, "centre_eV": -3.44, "lower_mark_eV": -5.3, "upper_mark_eV": -1.2}}, "states_at_the_fermi_level_per_eV_per_atom": 0.27, "mean_states_per_eV_per_atom_in_ranges_from_the_fermi_level": {"−1.5 to 0 eV": 0.49, "−0.3 to 0 eV": 0.34, "0 to 0.3 eV": 0.25, "0 to 1.5 eV": 0.57}, "shares_at_the_fermi_level_percent": {"Te 5p": 42, "Zr 4d": 33, "Pd 4d": 19, "Te 5s": 3, "the rest": 4}, "states_at_the_fermi_level_per_eV_per_atom_of_its_element": {"Pd 4d": 0.36, "Zr 4d": 0.31, "Te 5s": 0.013, "Te 5p": 0.2}}, "structure": {"cell": {"a": 14.947, "b": 4.014, "c": 6.907, "beta": 117.4}, "sites": [["Pd", "2a", 0, 0, 0], ["Zr", "4i", 0.248, 0, 0.2557], ["Te", "4i", 0.1156, 0, 0.4563], ["Te", "4i", 0.3819, 0, 0.0543]], "relaxed_in": "r²SCAN+rVV10", "starting_structure": "a calculated one from the Alexandria database"}, "ground_state": {"method": "r²SCAN+rVV10", "program": "our DFT code", "energy_above_hull_meV_per_atom": 43, "magnetic_order": "none"}, "notes_on_the_results": {"notes": ["Part of Zr 4d lies far down, among the s bands, which pull its lower mark down to −7.5 eV, so that isn't given as a value.", "Within 1.5 eV of the Fermi level the density of states, per eV and atom and averaged over about 0.1 eV, is highest (0.76) at +1.35 eV. Within 1.5 eV of the Fermi level it is lowest (0.23) at +0.10 eV."]}, "run_times": {"this_property": ["Our DFT code, r²SCAN+rVV10 single point with density of states (7 atoms, 486 k-points, 3,179-point k-mesh for the density of states): 54 s on 16 vCPUs (AMD EPYC)."]}}